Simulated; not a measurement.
{"series": "Permittivity and gap: perovskite SrTiO₃ with n times 1 Ce for Ti, with its cations in a quasi-random order, stress-free", "what_changes": "the share", "about": "These values are gathered from the members' own records, and the series may have further members that aren't given here. A pair of members is compared in the methods that have both. The methods disagree on it if two put it in opposite orders, each by more than any stated margin, and it's otherwise too close to tell if one is within that margin. Signs are counted likewise. A percentage is null where the mean size is within the margin. Agreement between methods doesn't show that they're right.", "quantities": [{"quantity": "1000 over the mean static permittivity", "methods_and_checks": [{"for": ["n = 0"], "about": "DFT in VASP at 0 K, in small ordered cells, from structures that the learned potential PET-MAD proposed. Each functional has its own relaxations. A ferroelectric cell's permittivity is that of one frozen domain. So a dopant or strain that makes it more polar can lower it here, and yet raise it at room temperature, by bringing the Curie point nearer. No such permittivity has a check against measurements. Of the checks against measurements that bear on such cells, r²SCAN+rVV10 passed 2 and missed 2, as the members' records say. Undoped SrTiO₃ is slightly ferroelectric here in r²SCAN+rVV10 and PBEsol, but not in the LDA, so a change that undoes this can raise its permittivity. The real crystal isn't polar even when cold, because of its ions' quantum motion, which is left out here."}, {"for": ["n = 1 in 8 formula units, Sr₈Ti₇CeO₂₄", "n = 1 in 4 formula units, Sr₄Ti₃CeO₁₂"], "about": "DFT in VASP at 0 K, in small ordered cells, from structures that the learned potential PET-MAD proposed. Each functional has its own relaxations. A ferroelectric cell's permittivity is that of one frozen domain. So a dopant or strain that makes it more polar can lower it here, and yet raise it at room temperature, by bringing the Curie point nearer. No such permittivity has a check against measurements. Of the checks against measurements that bear on such cells, r²SCAN+rVV10 passed 2 and missed 3, as the members' records say. It missed the check of changes with doping and alloying. A doped cell is one arrangement in one shape of cell, either of which can decide the sign of a change. Undoped SrTiO₃ is slightly ferroelectric here in r²SCAN+rVV10 and PBEsol, but not in the LDA, so a change that undoes this can raise its permittivity. The real crystal isn't polar even when cold, because of its ions' quantum motion, which is left out here."}], "members": [{"member": "n = 0", "note": "By formal charges, its ions' shifts give a polarisation in µC/cm² of 8.6 in r²SCAN+rVV10, 13.5 in PBEsol and 0 in the LDA. Its own record lists a doubt.", "r²SCAN+rVV10": 1.5, "PBEsol": 3.1, "LDA": 1.5}, {"member": "n = 1 in 8 formula units, Sr₈Ti₇CeO₂₄", "note": "By formal charges, its ions' shifts give a polarisation in µC/cm² of 23.7 in r²SCAN+rVV10, 25.6 in PBEsol and 23.2 in the LDA. Its own record lists a doubt.", "r²SCAN+rVV10": 19.6, "PBEsol": 20.4, "LDA": 19.7}, {"member": "n = 1 in 4 formula units, Sr₄Ti₃CeO₁₂", "note": "By formal charges, its ions' shifts give a polarisation in µC/cm² of 21.5 in r²SCAN+rVV10, 25 in PBEsol and 23.3 in the LDA. Its own record lists a doubt.", "r²SCAN+rVV10": 21.4, "PBEsol": 23.0, "LDA": 20.8}], "agreement": {"margin": 0.4, "all methods": {"on_each_member's_sign": {"agree": 3, "disagree": 0}, "on_each_pair's_order": {"agree": 3, "disagree": 0}}, "PBEsol against r²SCAN+rVV10": {"on_each_member's_sign": {"agree": 3, "disagree": 0}, "on_each_pair's_order": {"agree": 3, "disagree": 0}, "mean_difference": 1.33, "mean_absolute_difference_as_percent_of_the_mean_size": 9.4, "mean_absolute_difference_in_changes_between_members_as_percent_of_their_mean_size": 4.0}, "LDA against r²SCAN+rVV10": {"on_each_member's_sign": {"agree": 3, "disagree": 0}, "on_each_pair's_order": {"agree": 3, "disagree": 0}, "mean_difference": -0.167, "mean_absolute_difference_as_percent_of_the_mean_size": 1.6, "mean_absolute_difference_in_changes_between_members_as_percent_of_their_mean_size": 3.5}}}, {"quantity": "the permittivity between fields of ±1 MV/cm along the most polarisable axis", "methods_and_checks": [{"for": ["n = 0"], "about": "DFT in VASP at 0 K, in small ordered cells, from structures that the learned potential PET-MAD proposed. Each functional has its own relaxations. Of the checks against measurements that bear on such cells, r²SCAN+rVV10 passed none and missed 1, as the members' records say."}, {"for": ["n = 1 in 8 formula units, Sr₈Ti₇CeO₂₄", "n = 1 in 4 formula units, Sr₄Ti₃CeO₁₂"], "about": "DFT in VASP at 0 K, in small ordered cells, from structures that the learned potential PET-MAD proposed. Each functional has its own relaxations. Of the checks against measurements that bear on such cells, r²SCAN+rVV10 passed none and missed 1, as the members' records say. A doped cell is one arrangement in one shape of cell, either of which can decide the sign of a change."}], "members": [{"member": "n = 0", "note": "The field switches it in r²SCAN+rVV10 and PBEsol. Its own record lists a doubt.", "r²SCAN+rVV10": 239.0, "PBEsol": 267.0, "LDA": 195.0}, {"member": "n = 1 in 8 formula units, Sr₈Ti₇CeO₂₄", "note": "Its own record lists a doubt.", "r²SCAN+rVV10": 55.3, "PBEsol": 52.5, "LDA": 52.1}, {"member": "n = 1 in 4 formula units, Sr₄Ti₃CeO₁₂", "note": "The field switches it in r²SCAN+rVV10 and the LDA. Its own record lists a doubt.", "r²SCAN+rVV10": 198.0, "PBEsol": 55.4, "LDA": 205.0}], "agreement": {"margin": 5.8, "all methods": {"on_each_member's_sign": {"agree": 3, "disagree": 0}, "on_each_pair's_order": {"agree": 1, "disagree": 1, "too_close_to_tell": 1}}, "PBEsol against r²SCAN+rVV10": {"on_each_member's_sign": {"agree": 3, "disagree": 0}, "on_each_pair's_order": {"agree": 2, "disagree": 0, "too_close_to_tell": 1}, "mean_difference": -39.1, "mean_absolute_difference_as_percent_of_the_mean_size": 35.2, "mean_absolute_difference_in_changes_between_members_as_percent_of_their_mean_size": 92.9}, "LDA against r²SCAN+rVV10": {"on_each_member's_sign": {"agree": 3, "disagree": 0}, "on_each_pair's_order": {"agree": 2, "disagree": 1}, "mean_difference": -13.4, "mean_absolute_difference_as_percent_of_the_mean_size": 11.0, "mean_absolute_difference_in_changes_between_members_as_percent_of_their_mean_size": 27.8}}}, {"quantity": "the gap, in eV", "methods_and_checks": [{"for": ["n = 0"], "about": "DFT in VASP at 0 K, in small ordered cells, from structures that the learned potential PET-MAD proposed. Each functional has its own relaxations, but for the hybrids and any G₀W₀, which are on the r²SCAN+rVV10 structures. Of the checks against measurements that bear on such cells, HSE06 passed 1 and missed none, as the members' records say."}, {"for": ["n = 1 in 8 formula units, Sr₈Ti₇CeO₂₄", "n = 1 in 4 formula units, Sr₄Ti₃CeO₁₂"], "about": "DFT in VASP at 0 K, in small ordered cells, from structures that the learned potential PET-MAD proposed. Each functional has its own relaxations, but for the hybrids and any G₀W₀, which are on the r²SCAN+rVV10 structures. Of the checks against measurements that bear on such cells, HSE06 passed 1 and missed none, as the members' records say. A doped cell is one arrangement in one shape of cell, either of which can decide the sign of a change."}], "members": [{"member": "n = 0", "note": "Its own record lists a doubt.", "r²SCAN+rVV10": 2.38, "PBEsol": 2.12, "LDA": 1.98, "HSE06": 3.49, "dielectric-dependent hybrid": 3.42}, {"member": "n = 1 in 8 formula units, Sr₈Ti₇CeO₂₄", "note": "Its own record lists a doubt.", "r²SCAN+rVV10": 2.73, "PBEsol": 2.47, "LDA": 2.33, "HSE06": 4.0, "dielectric-dependent hybrid": 4.08}, {"member": "n = 1 in 4 formula units, Sr₄Ti₃CeO₁₂", "note": "Its own record lists a doubt.", "r²SCAN+rVV10": 2.66, "PBEsol": 2.43, "LDA": 2.28, "HSE06": 3.97, "dielectric-dependent hybrid": 4.07}], "agreement": {"margin": 0.02, "all methods": {"on_each_member's_sign": {"agree": 3, "disagree": 0}, "on_each_pair's_order": {"agree": 2, "disagree": 0, "too_close_to_tell": 1}}, "PBEsol against r²SCAN+rVV10": {"on_each_member's_sign": {"agree": 3, "disagree": 0}, "on_each_pair's_order": {"agree": 3, "disagree": 0}, "mean_difference": -0.25, "mean_absolute_difference_as_percent_of_the_mean_size": 9.7, "mean_absolute_difference_in_changes_between_members_as_percent_of_their_mean_size": 8.6}, "LDA against r²SCAN+rVV10": {"on_each_member's_sign": {"agree": 3, "disagree": 0}, "on_each_pair's_order": {"agree": 3, "disagree": 0}, "mean_difference": -0.393, "mean_absolute_difference_as_percent_of_the_mean_size": 15.2, "mean_absolute_difference_in_changes_between_members_as_percent_of_their_mean_size": 5.7}, "HSE06 against r²SCAN+rVV10": {"on_each_member's_sign": {"agree": 3, "disagree": 0}, "on_each_pair's_order": {"agree": 3, "disagree": 0}, "mean_difference": 1.23, "mean_absolute_difference_as_percent_of_the_mean_size": 47.5, "mean_absolute_difference_in_changes_between_members_as_percent_of_their_mean_size": 57.1}, "dielectric-dependent hybrid against r²SCAN+rVV10": {"on_each_member's_sign": {"agree": 3, "disagree": 0}, "on_each_pair's_order": {"agree": 2, "disagree": 0, "too_close_to_tell": 1}, "mean_difference": 1.27, "mean_absolute_difference_as_percent_of_the_mean_size": 48.9, "mean_absolute_difference_in_changes_between_members_as_percent_of_their_mean_size": 105.7}}}]}